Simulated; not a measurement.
{"formula": "Ti2AlN", "space_group": "P6_3/mmc", "property": "electric field gradients and quadrupole couplings", "method": {"name": "r²SCAN", "program": "dft", "known_error": "In our tests on 74 crystals, 83 quadrupole couplings of various elements lay typically 10% from the measured ones, and within 25% four times in five, though small ones can be far off."}, "notes": ["The gradients are for atoms at rest. Vzz is the tensor's principal value of largest size. A coupling is the size of eQVzz/h, for the isotope's tabulated quadrupole moment Q (Stone, IAEA, INDC(NDS)-0833, 2021)."], "caution": "Some of these results are doubtful; see the notes after them.", "structure": {"cell": {"a": 2.977, "c": 13.607}, "sites": [["Ti", "4f", "1/3", "2/3", 0.5857], ["Al", "2c", "1/3", "2/3", 0.25], ["N", "2a", 0, 0, 0]], "relaxed_in": "r²SCAN", "starting_structure": "a calculated one from the Materials Project"}, "values": {"sites": {"Ti": {"Vzz_1e21_V_per_m2": 1.2, "asymmetry": 0.0, "isotope": "49Ti", "quadrupole_coupling_size_MHz": 7.15, "highest_NQR_line_MHz": 1.53}, "Al": {"Vzz_1e21_V_per_m2": -4.05, "asymmetry": 0.0, "Vzz_axis": "along c", "isotope": "27Al", "quadrupole_coupling_size_MHz": 14.4, "highest_NQR_line_MHz": 4.31}, "N": {"Vzz_1e21_V_per_m2": 0.22, "asymmetry": 0.0, "isotope": "14N", "quadrupole_coupling_size_MHz": 0.108, "highest_NQR_line_MHz": 0.081}}}, "ground_state": {"method": "r²SCAN", "program": "dft", "energy_above_hull_meV_per_atom": 0, "magnetic_order": "none"}, "notes_on_the_results": {"notes": ["By Löwdin's projections, Al's p orbital along the axis of Vzz holds 1.06 electrons, and the two across it 0.70 each on average. These counts move charge from anions to cations, so they compare only between sites with like neighbours, and to about 0.03 electron. They can explain a change of tens of percent in a gradient, but no smaller one.", "At Ti and N, a coarser mesh of k-points may change the gradient by up to a quarter, or by 0.04 × 10²¹ V/m² where it is small."]}, "run_times": {"this_property": ["r²SCAN single point with electric field gradients (8 atoms, 4,374 k-points): 6 s on 16 vCPUs (AMD EPYC).", "r²SCAN single point with electric field gradients (8 atoms, 2,205 k-points): 18 s on 4 vCPUs (AMD EPYC).", "r²SCAN single point (8 atoms, 1,156 k-points): 13 s on 4 vCPUs (AMD EPYC).", "Together these used 3.7 vCPU-minutes."]}}